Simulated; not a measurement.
{"formula": "Li2MnCl6", "space_group": "P2_1/c", "property": "relaxed structure and formation energy", "method": {"name": "r²SCAN+U (U = 1.7 eV on Mn)", "program": "dft", "known_error": "On oxides and halides with a U in our tests, it missed measured formation enthalpies by 0.03 eV per atom and volumes by 1% on average. Its competing phases and elements may have used any of our builds. Put on one zero, their energies agreed within 0.13 meV per atom in nine of ten, but about one magnetic run in fifty ended in another state."}, "notes": ["A learned potential took the relaxation's first steps, and DFT finished it. No distortion of lower symmetry was looked for, except any that an order of spins or orbitals brings, so the crystal may be unstable against one.", "The hull is built from a list of measured and predicted phases of these elements, in the same method. Most of those were relaxed by a learned potential and then loosely by DFT, which in a few left the potential's cell as it was.", "The energies of the metals with a U, and of O₂, F₂ and Cl₂, each have a shift that is fitted to measured formation enthalpies.", "A label such as Cl1 counts that element's sites, in the structure's order.", "The formation energy is relative to bcc Li, Mn's fitted energy and Cl₂'s fitted energy.", "In our tests on five chlorides and bromides, the gap in r²SCAN with a U was up to 1.5 eV too narrow.", "r²SCAN+U can choose the wrong magnetic order, or give one to a crystal that really has none."], "structure": {"cell": {"a": 6.109, "b": 6.634, "c": 11.266, "beta": 121.28}, "sites": [["Li", "4e", 0.3452, 0.134, 0.839], ["Mn", "2a", 0, 0, 0], ["Cl", "4e", 0.0979, 0.2093, 0.4296], ["Cl", "4e", 0.2444, 0.6791, 0.4364], ["Cl", "4e", 0.3567, 0.0431, 0.2198]], "relaxed_in": "r²SCAN+U (U = 1.7 eV on Mn)", "before_relaxation": {"source": "a calculated one from the Alexandria database", "space_group": "P2_1/c", "cell": {"a": 6.148, "b": 6.731, "c": 11.516, "beta": 119.28}, "sites": [["Li", "4e", 0.3582, 0.1247, 0.8448], ["Mn", "2a", 0, 0, 0], ["Cl", "4e", 0.083, 0.2212, 0.4177], ["Cl", "4e", 0.2487, 0.68, 0.4421], ["Cl", "4e", 0.3432, 0.063, 0.2062]]}}, "values": {"formation_energy_eV_per_atom": -1.441, "energy_above_hull_meV_per_atom": 37, "band_gap_eV": 1.22, "gap_is_direct": false, "least_direct_gap_eV": 1.23, "density_g_per_cm3": 2.4, "volume_Å3_per_atom": 21.68, "magnetic_order": "ferromagnetic", "kind_of_order_is_decided_in_this_method": true, "net_moment_μB_per_formula_unit": 3.0, "dimensions_of_bonding": 3, "is_polar": false, "nearest_neighbours_Å": {"Mn–Cl": 2.28, "Li–Cl": 2.45}, "neighbours": {"Li": "5 Cl at 2.45 to 2.57 Å [LiCl₅ square pyramid]", "Mn": "6 Cl (2 at 2.28, 2 at 2.29 and 2 at 2.32 Å) [MnCl₆ octahedron]", "Cl1": "1 Mn at 2.28 Å and 1 Li at 2.45 Å", "Cl2": "1 Mn at 2.29 Å and 2 Li at 2.49 and 2.57 Å", "Cl3": "1 Mn at 2.32 Å and 2 Li at 2.53 and 2.55 Å"}, "shortest_distances_of_other_pairs_Å": {"Li–Mn": 3.54, "Li–Li": 3.57}, "lowest_mixture_of_other_formulas": [{"formula": "LiMnCl4", "space_group": "P-1", "share_of_atoms": 0.667, "formation_energy_eV_per_atom": -1.53, "structure_is_from": "Alexandria"}, {"formula": "LiCl", "space_group": "Fm-3m", "share_of_atoms": 0.222, "formation_energy_eV_per_atom": -2.059, "structure_is_from": "the Materials Project"}, {"formula": "Cl2", "share_of_atoms": 0.111}], "energy_above_that_mixture_meV_per_atom": 37}, "notes_on_the_results": {"notes": ["Through its 5 Cl, Li shares edges with 1 Li and 2 Mn, and corners with 2 Li (Li–Cl–Li 139°) and 1 Mn. Through its 6 Cl, Mn shares edges with 4 Li, and corners with 2 Li.", "Another structure of this formula, one built by analogy with a form of Ag₂ReCl₆, in space group R-3, lies 36 meV per atom below the crystal. That structure has a formation energy of −1.476 eV per atom and 21.6 Å³ per atom, and is listed with 9 atoms in its primitive cell. On its own mesh of k-points, that structure's gap is 1.5 eV in r²SCAN+U (a full calculation may find another magnetic order, and a gap that differs by about 1 eV).", "Occupations of the d shells' natural orbitals, out of 1 for each spin, with U = 1.7 eV on Mn: Mn, majority 1.00 × 3, 0.65, 0.64 and minority 0.33, 0.31, 0.10, 0.09, 0.08.", "The band gap is indirect, from a point near k = (0.29, 0, 0) to a point near k = (0.11, 0, −0.37). Both edges of the gap belong to the majority spin. The least direct gap within one spin lies at a point near k = (0.12, 0, −0.39). Here k is in the reciprocal axes of the conventional cell."]}, "run_times": {"relaxation_and_ground_state": ["The learned potential PET-OMat, first guess at the structure, which DFT may not use (18 atoms): 6 s on 4 vCPUs (AMD EPYC).", "r²SCAN+U single point, 5 runs (18 atoms, spin-polarised): from 18 s (24 k-points, light settings) to 35 s (32 k-points, light settings) on 4 vCPUs, summing to 2.0 min.", "r²SCAN+U single point, 13 runs (spin-polarised): from 10 s (36 atoms, 12 k-points, light settings) to 88 s (72 atoms, 32 k-points) on 16 vCPUs (Intel Xeon), summing to 6.7 min.", "r²SCAN+U relaxation (18 atoms, 24 k-points, spin-polarised, 6 steps): 19 s on 16 vCPUs (Intel Xeon).", "r²SCAN+U single point with band energies, 2 runs (18 atoms, 128 k-points, spin-polarised): 23 s (bands at 33 k-points) and 54 s (bands at 80 k-points) on 16 vCPUs (Intel Xeon).", "Together these used 2.3 vCPU-hours."]}}